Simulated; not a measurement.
{"formula": "Ni3InAs", "space_group": "Pbcm", "property": "band gap", "method": {"name": "HSE06, without phonons or spin–orbit coupling", "program": "dft", "known_error": "In our tests HSE06 closed several narrow gaps, of up to 0.3 eV, and an optical one of 0.75 eV. A zero can also be false where the real crystal has a lower symmetry."}, "caution": "The crystal's structure or ground state is in some doubt; see the notes after the results.", "values": {"band_gap_eV": 0.0, "band_gap_with_spin_orbit_eV": null}, "structure": {"cell": {"a": 8.269, "b": 6.571, "c": 5.036}, "sites": [["Ni", "4c", 0.1364, 0.25, 0], ["Ni", "4c", 0.655, 0.25, 0], ["Ni", "4d", 0.1062, 0.586, 0.25], ["In", "4d", 0.4013, 0.3975, 0.25], ["As", "4d", 0.153, 0.9435, 0.25]], "relaxed_in": "r²SCAN", "starting_structure": "a calculated one from the Materials Cloud three-dimensional crystals database, as copied in the data set Massive Atomic Diversity"}, "ground_state": {"method": "r²SCAN", "program": "dft", "energy_above_hull_meV_per_atom": 24, "band_gap_eV": 0.0, "magnetic_order": "none"}, "notes_on_the_results": {"notes": ["HSE06 with spin–orbit coupling gave no result.", "The remaining notes are on the crystal's structure and ground state.", "Another structure of this formula, one from OQMD in space group P2_1/m, lies 6 meV per atom below the crystal."]}, "run_times": {"this_property": ["HSE06 single point with band energies (20 atoms, 64 k-points, bands at 8 k-points): 6.5 min on 16 vCPUs (AMD EPYC).", "r²SCAN+SOC single point with band energies (20 atoms, 96 k-points, with a search for the band edges over many further k-points): 2.4 min on 16 vCPUs (AMD EPYC).", "HSE06+SOC single point with band energies, unfinished (20 atoms, 64 k-points, bands at 4 k-points): 10 h on 32 vCPUs (AMD EPYC).", "Together these used 322 vCPU-hours."]}}